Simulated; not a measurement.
{"formula": "BaPd(IO3)4", "space_group": "P1", "property": "an insulator's gap by self-consistent GW, with excitons in the screening", "method": {"name": "QSGW with the vertex, starting from the crystal as relaxed in r²SCAN", "program": "VASP 6.6.1; our DFT code", "as_run": ["QSGW with the vertex, by VASP on top of our DFT code's G₀W₀, on the structure that r²SCAN relaxed in our DFT code, without spin–orbit coupling or phonons. Starting from HSE06, the levels and orbitals are iterated in both G and the screening, first plainly and then with the attraction between electrons and holes in the screening."], "in_general": "Quasiparticle self-consistent GW, with a vertex that adds the attraction between electrons and holes to its screening, and so removes most of plain QSGW's excess. A like method missed measured gaps by 0.3 eV on average over 101 crystals (Großmann and colleagues, 2025). Spin–orbit coupling and phonons, which both narrow gaps, are left out. Our DFT code calculates the first step and VASP the further cycles. Our own scripts extrapolate the first step in plane waves and k-points, add the cycles' change, corrected for their coarse mesh, and interpolate onto denser bands.", "caveats": ["The vertex's step is from 4 k-points, with 60 filled bands and 41 empty ones. The numerical error is about ±0.53 eV, its largest part from the vertex's bands and cycles."]}, "notes": ["QSGW with the vertex, by VASP on top of our DFT code's G₀W₀, on the structure that r²SCAN relaxed in our DFT code, without spin–orbit coupling or phonons. Starting from HSE06, the levels and orbitals are iterated in both G and the screening, first plainly and then with the attraction between electrons and holes in the screening.", "The attraction between electrons and holes makes the electrons screen more strongly, and that is what narrows the gap."], "values": {"band_gap_by_QSGW_with_the_vertex_in_eV": null, "least_direct_gap_by_QSGW_with_the_vertex_in_eV": null}, "structure": {"cell": {"a": 5.835, "b": 7.374, "c": 8.109, "alpha": 105.35, "beta": 94.36, "gamma": 112.66}, "sites": [["Ba", "1a", 0.0008, 0.0003, 0.0003], ["Pd", "1a", 0.2191, 0.9977, 0.4747], ["I", "1a", 0.3011, 0.6928, 0.6898], ["I", "1a", 0.3075, 0.6432, 0.1739], ["I", "1a", 0.6111, 0.3441, 0.848], ["I", "1a", 0.6823, 0.308, 0.3425], ["O", "1a", 0.0326, 0.3955, 0.0943], ["O", "1a", 0.0801, 0.7809, 0.5928], ["O", "1a", 0.111, 0.7894, 0.2356], ["O", "1a", 0.1692, 0.697, 0.8862], ["O", "1a", 0.2919, 0.2109, 0.7066], ["O", "1a", 0.3401, 0.2131, 0.3528], ["O", "1a", 0.424, 0.6436, 0.3865], ["O", "1a", 0.483, 0.3109, 0.0417], ["O", "1a", 0.5765, 0.9396, 0.774], ["O", "1a", 0.6306, 0.6018, 0.8781], ["O", "1a", 0.688, 0.0639, 0.2283], ["O", "1a", 0.8121, 0.3393, 0.5637]], "relaxed_in": "r²SCAN", "starting_structure": "a measured one from the Crystallography Open Database"}, "notes_on_the_results": {"notes": ["Band gap by QSGW with the vertex: not settled. It is roughly 4.9 eV, but the error is too large to count it.", "Between the two edge states HSE06 gives a gap of 4.02 eV, one step of GW from it gives 4.94, QSGW gives 5.59 and QSGW with the vertex gives 4.85.", "Spin–orbit coupling narrows r²SCAN's gap by 0.07 eV, which isn't included."]}, "run_times": {"this_calculation": ["Our DFT code, G₀W₀@HSE06 quasiparticle energies with their ground state, 2 runs (18 atoms, 775 bands, 100 eV screening cutoff): 60 s (8 k-points) and 73 s (18 k-points) on 16 vCPUs (AMD EPYC).", "Our DFT code, G₀W₀@r²SCAN quasiparticle energies with their ground state, 2 runs (18 atoms, 4 k-points): 35 s (775 bands, 100 eV screening cutoff) and 78 s (827 bands, 105 eV screening cutoff) on 4 vCPUs (Intel Xeon).", "Our DFT code, G₀W₀@r²SCAN quasiparticle energies with their ground state (18 atoms, 4 k-points, 1,548 bands, 165 eV screening cutoff): 38 s on 16 vCPUs (AMD EPYC).", "Our DFT code, G₀W₀@r²SCAN quasiparticle energies with their ground state (18 atoms, 4 k-points, 2,980 bands, 260 eV screening cutoff): 2.5 min on 60 vCPUs (AMD EPYC).", "Our DFT code, r²SCAN single point with band energies, 3 runs (18 atoms, 36 k-points): from 13 s to 28 s (both of those: bands at 3 k-points) on 4 vCPUs, summing to 68 s.", "Our DFT code, r²SCAN+SOC single point with band energies (18 atoms, 36 k-points, with a search for the band edges over many further k-points): 29 s on 16 vCPUs (AMD EPYC)."]}}